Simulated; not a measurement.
{"formula": "(H3O)Cr(H5O2)F5·2H2O", "space_group": "Pc", "property": "electric field gradients and quadrupole couplings", "method": {"name": "r²SCAN+U+rVV10 (U = 1 eV on Cr)", "program": "dft", "known_error": "In our tests on 74 crystals, none a known magnet or with a U, 83 quadrupole couplings lay typically 10% from the measured ones, but small ones can be far off, and in four salts with nearly degenerate d orbitals Fe's Mössbauer splittings were mostly 1.6 to 3 times too large."}, "notes": ["The gradients are for atoms at rest. Vzz is the tensor's principal value of largest size. A coupling is the size of eQVzz/h, for the isotope's tabulated quadrupole moment Q (Stone, IAEA, INDC(NDS)-0833, 2021). A site's number counts its element's sites in the structure's order.", "The gradients are those of the magnetic state, whose order, uneven filling of the orbitals or slight distortion can give a site a gradient or an asymmetry that the structure's symmetry forbids. Where it makes a site's atoms differ, the largest is given. An NQR line leaves out the hyperfine field of that order, which would split it.", "Our tests had no ²H. Where water or a CH₃, NH₃ or NH₄ group turns, a measured coupling is an average, and can be far smaller.", "The remaining notes are on the crystal's structure and ground state.", "In our tests on oxides, the gap in r²SCAN with a U missed measured ones by 0.5 eV on average, and was about as often too wide as too narrow.", "r²SCAN+U+rVV10 can choose the wrong magnetic order, or give one to a crystal that really has none."], "caution": "Some of these results are doubtful; see the notes after them.", "structure": {"cell": {"a": 7.837, "b": 3.825, "c": 13.492, "beta": 108.3}, "sites": [["Cr", "2a", 0.0009, 0.0137, -0.0016], ["O", "2a", 0.1484, 0.3925, 0.7822], ["O", "2a", 0.4653, 0.3208, 0.1676], ["O", "2a", 0.4989, 0.3609, 0.5044], ["O", "2a", 0.5267, 0.3127, 0.8243], ["O", "2a", 0.846, 0.3941, 0.2139], ["H", "2a", 0.1686, 0.232, 0.7295], ["H", "2a", 0.1679, 0.2534, 0.847], ["H", "2a", 0.3437, 0.2112, 0.1516], ["H", "2a", 0.3943, 0.205, 0.4803], ["H", "2a", 0.4776, 0.4517, 0.1048], ["H", "2a", 0.4934, 0.4822, 0.2371], ["H", "2a", 0.5157, 0.4311, 0.8866], ["H", "2a", 0.6069, 0.2132, 0.523], ["H", "2a", 0.6476, 0.2095, 0.8432], ["H", "2a", 0.8302, 0.2512, 0.1502], ["H", "2a", 0.8314, 0.2331, 0.2684], ["H", "2a", 0.9967, 0.4964, 0.7478], ["F", "2a", 0.0023, 0.4855, 0.4994], ["F", "2a", 0.1676, 0.02, 0.1365], ["F", "2a", 0.2018, 0.0228, 0.9474], ["F", "2a", 0.8017, 0.0168, 0.0508], ["F", "2a", 0.8387, 0.0181, 0.8608]], "relaxed_in": "r²SCAN+U+rVV10 (U = 1 eV on Cr)", "starting_structure": "a guess, made by putting other elements into another crystal's structure, and relaxing or resizing it with learned potentials"}, "values": {"sites": {"Cr": {"Vzz_1e21_V_per_m2": 2.68, "asymmetry": 0.16, "isotope": "53Cr", "quadrupole_coupling_size_MHz": 9.73, "highest_NQR_line_MHz": 4.89}, "O1": {"Vzz_1e21_V_per_m2": -11.8, "asymmetry": 0.6, "Vzz_axis": "at 77° to the line to its nearest atom, an H", "isotope": "17O", "quadrupole_coupling_size_MHz": 7.3, "highest_NQR_line_MHz": 2.07}, "O2": {"Vzz_1e21_V_per_m2": -12.6, "asymmetry": 0.26, "Vzz_axis": "at 75° to the line to its nearest atom, an H", "isotope": "17O", "quadrupole_coupling_size_MHz": 7.82, "highest_NQR_line_MHz": 2.31}, "O3": {"Vzz_1e21_V_per_m2": -11.3, "asymmetry": 0.96, "Vzz_axis": "at 87° to the line to its nearest atom, an H", "isotope": "17O", "quadrupole_coupling_size_MHz": 6.97, "highest_NQR_line_MHz": 1.85}, "O4": {"Vzz_1e21_V_per_m2": -12.6, "asymmetry": 0.72, "Vzz_axis": "at 82° to the line to its nearest atom, an H", "isotope": "17O", "quadrupole_coupling_size_MHz": 7.82, "highest_NQR_line_MHz": 2.16}, "O5": {"Vzz_1e21_V_per_m2": -11.5, "asymmetry": 0.62, "Vzz_axis": "at 76° to the line to its nearest atom, an H", "isotope": "17O", "quadrupole_coupling_size_MHz": 7.09, "highest_NQR_line_MHz": 2.0}, "H1": {"Vzz_1e21_V_per_m2": 3.07, "asymmetry": 0.12, "isotope": "2H", "quadrupole_coupling_size_MHz": 0.212, "highest_NQR_line_MHz": 0.165}, "H2": {"Vzz_1e21_V_per_m2": 2.9, "asymmetry": 0.12, "isotope": "2H", "quadrupole_coupling_size_MHz": 0.201, "highest_NQR_line_MHz": 0.156}, "H3": {"Vzz_1e21_V_per_m2": 2.65, "asymmetry": 0.15, "isotope": "2H", "quadrupole_coupling_size_MHz": 0.183, "highest_NQR_line_MHz": 0.144}, "H4": {"Vzz_1e21_V_per_m2": 3.33, "asymmetry": 0.1, "isotope": "2H", "quadrupole_coupling_size_MHz": 0.23, "highest_NQR_line_MHz": 0.178}, "H5": {"Vzz_1e21_V_per_m2": 2.22, "asymmetry": 0.16, "isotope": "2H", "quadrupole_coupling_size_MHz": 0.153, "highest_NQR_line_MHz": 0.121}, "H6": {"Vzz_1e21_V_per_m2": 0.89, "asymmetry": 0.45, "isotope": "2H", "quadrupole_coupling_size_MHz": 0.061, "highest_NQR_line_MHz": 0.053}, "H7": {"Vzz_1e21_V_per_m2": 3.36, "asymmetry": 0.11, "isotope": "2H", "quadrupole_coupling_size_MHz": 0.232, "highest_NQR_line_MHz": 0.181}, "H8": {"Vzz_1e21_V_per_m2": 3.36, "asymmetry": 0.09, "isotope": "2H", "quadrupole_coupling_size_MHz": 0.232, "highest_NQR_line_MHz": 0.18}, "H9": {"Vzz_1e21_V_per_m2": 3.25, "asymmetry": 0.13, "isotope": "2H", "quadrupole_coupling_size_MHz": 0.225, "highest_NQR_line_MHz": 0.176}, "H10": {"Vzz_1e21_V_per_m2": 2.89, "asymmetry": 0.11, "isotope": "2H", "quadrupole_coupling_size_MHz": 0.2, "highest_NQR_line_MHz": 0.155}, "H11": {"Vzz_1e21_V_per_m2": 2.95, "asymmetry": 0.12, "isotope": "2H", "quadrupole_coupling_size_MHz": 0.204, "highest_NQR_line_MHz": 0.159}, "H12": {"Vzz_1e21_V_per_m2": 0.36, "asymmetry": 1.0, "isotope": "2H", "quadrupole_coupling_size_MHz": 0.025, "highest_NQR_line_MHz": 0.025}, "F1": {"Vzz_1e21_V_per_m2": 13.7, "asymmetry": 0.03}, "F2": {"Vzz_1e21_V_per_m2": 7.33, "asymmetry": 0.85}, "F3": {"Vzz_1e21_V_per_m2": 7.8, "asymmetry": 0.68}, "F4": {"Vzz_1e21_V_per_m2": 7.97, "asymmetry": 0.65}, "F5": {"Vzz_1e21_V_per_m2": 8.08, "asymmetry": 0.61}}}, "ground_state": {"method": "r²SCAN+U+rVV10", "program": "dft", "energy_above_hull_meV_per_atom": 3, "magnetic_order": "antiferromagnetic"}, "notes_on_the_results": {"notes": ["By Löwdin's projections, O1's p orbital along the axis of Vzz holds 1.90 electrons, and the two across it 1.55 each on average; O2's p orbital along the axis of Vzz holds 1.92 electrons, and the two across it 1.54 each on average; O4's p orbital along the axis of Vzz holds 1.92 electrons, and the two across it 1.56 each on average. These counts move charge from anions to cations, so they compare only between sites with like neighbours, and to about 0.03 electron. In our tests such counts followed large changes of a gradient, but not always those of about 10%.", "Where the asymmetry is near 1, Vzz's sign and axis say little."]}, "run_times": {"this_property": ["r²SCAN+U+rVV10 single point with electric field gradients (92 atoms, 60 k-points, spin-polarised): 2.2 min on 16 vCPUs (Intel Xeon).", "r²SCAN+U+rVV10 single point (92 atoms, 60 k-points, spin-polarised): 3.4 min on 16 vCPUs (Intel Xeon).", "Together these used 90 vCPU-minutes."]}}